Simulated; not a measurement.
{"film": "amorphous InGaZnO₄", "defect": "an oxygen vacancy", "method": "Plane-wave PAW DFT in VASP 6.6.1, with the potentials In_d, Ga_d_GW, Zn, O and H, at 450 eV, in a periodic amorphous cell of about 72 metal atoms, made self-consistent at the one k-point (¼, ¼, ¼). Each run begins with a rough one in PBEsol, which in a charged cell gives a BRMIX warning, as it starts from neutral atoms. Every run is a single point at a structure that r²SCAN relaxed in our DFT code, in a cell that a learned potential had quenched. A defect's structure is a minimum from a search about one site. It needn't be the lowest there, nor its charge the stable one. The cell has one defect for about 100 O, and a uniform background cancels any charge. Its O are matched to the perfect film's by the least movement, which also names any vacant site, and a distance from the defect is from the nearest of that site and its H. The O K edge is the absorption of X-rays by one O's 1s electron, in the dipole approximation, as the mean of three polarisations. The cell is made self-consistent, without spin, with a whole 1s electron or half of one taken from that O and from the cell, in the meta-GGA r²SCAN or LAK. With that density held, the empty levels are found at four special k-points. A line's energy is its level, plus the cost in total energy of the whole hole in the same functional, plus one constant for each method, which puts crystalline ZnO's highest peak at 537.6 eV, the median of seven published spectra, which span 1.1 eV. Lines are Gaussians, 1 eV wide at half height, and there are no vibrations or excitations of a second electron. Everything is for 528 to 548 eV. The edge is where the cross-section first reaches 0.25 Mb, the mean energy is weighted by it, and a peak is a maximum that stands out by 3% of the highest. An initial-state shift is the depth of r²SCAN's 1s level with no hole, less the mean in the perfect cell. For that, the levels of the half of the atoms that lie furthest from the defect are aligned with the perfect cell's. The O is the hydroxyl's, or at a vacancy the one within 4 Å whose level the vacancy changes most, up or down. It's compared with the O at the same site of the perfect film. A film's spectrum would be the mean over all its O. In, Ga and Zn count as bonded to O within 2.65, 2.35 and 2.5 Å, and to H within 2.45, 2.2 and 2.25, and H to O within 1.3.", "film's_making": "The film is modelled by 8 cubic, periodic and stoichiometric cells of 168 atoms, with no surface and no hydrogen of their own. A learned potential cooled each from a melt, at 10 K/ps from 1,900 to 700 K, at no pressure. r²SCAN relaxed the cells to zero pressure, though a cube keeps a shear stress of about 1 GPa, and aged them: it put a vacancy (neutral, and +2) or a proton at each O, or a hydride beside each metal atom, relaxed, undid that and relaxed again, and kept any form that was over 0.04 eV lower with no O–O or metal–metal bond. A wider search can still find lower ones. A sputtered or ALD film isn't made so, and its structure may differ.", "known_errors": "At three sites in r²SCAN with a whole hole, a 3×3×3 mesh in place of the four k-points changed the cross-section by 1% on average, and moved the edge and peaks by at most 0.1 eV, though a faint peak can come or go. No larger cell was tried, and no second code has repeated a spectrum.", "lab_check": "Six measured peaks of crystalline β-Ga₂O₃, In₂O₃ and Mg(OH)₂ were compared with our nearest ones. On the scale that we had fixed beforehand, from the highest peaks of ZnO and MgO, r²SCAN's with a whole hole were 1.0 eV off on average, or 30% of the peaks' spacing, which misses our bar of 15%. That matched different peaks of MgO, so after seeing the spectra we set the scale here on ZnO alone. On it the miss is 0.5 eV (15%) with a whole hole in either functional, which is no fresh test. Half a hole does as well on the oxides, but gives no separate first peak in the hydroxide. The heights weren't checked, and we found no measured spectrum of a film like these or of a defect.", "series": "O K edges: oxygen vacancies in amorphous InGaZnO₄", "cell": {"name": "cell 4, site 102", "atoms_with_no_defect": "In24 Ga24 Zn24 O96", "side_Å": 12.96, "film's_density_g/cm³": 5.84}, "charge": "0", "metals_about_the_vacant_site_in_the_perfect_film": "Ga2Zn2", "atoms_within_4_Å_of_the_defect_or_described_below,_by_their_numbers_in_this_cell,_xyz_in_Å": "the vacant site: 0.00 0.00 0.00; Ga 24: 0.75 -1.19 -0.15; Zn 52: 0.28 0.96 -1.30; Zn 49: -1.95 0.64 0.98; O 99: -0.28 -2.05 1.19; Ga 30: 1.05 0.40 2.13; O 124: -0.56 1.33 1.99; O 123: 2.09 -0.75 1.12; O 81: 1.62 2.45 -1.27; O 76: 1.73 -2.38 -1.27; O 72: -0.97 2.01 -2.40; O 126: -3.11 1.07 -0.37; Zn 69: 0.36 -2.07 -2.76; O 103: 0.29 -0.22 -3.51; O 115: -3.17 -0.84 1.44; O 89: -1.21 -2.74 -1.97; Zn 68: -2.14 -2.49 1.53; O 134: 2.22 1.78 2.30; O 85: 0.86 -0.49 3.77", "O": "atom 124", "is": "the most changed O within 4 Å", "neighbours_(and_how_many_O_each_metal_has)": "Zn at 1.86 Å (3 O), Ga at 1.87 Å (4 O), Ga at 1.91 Å (4 O)", "from_the_defect_Å": 2.46, "in_the_perfect_film": "Ga at 1.85 Å (4 O), Ga at 1.92 Å (5 O), Zn at 1.93 Å (4 O)", "moved_from_there_Å": 0.25, "initial-state_shift_in_r²SCAN_eV": 0.87, "of_which_the_change_from_the_perfect_film_eV": 0.63, "absorption_in_the_perfect_film": {"cross-section_in_Mb_at_every_0.5_eV_from_528_eV": {"r²SCAN, whole hole": "0.00 0.00 0.00 0.00 0.00 0.00 0.01 0.03 0.09 0.20 0.41 0.75 0.94 1.06 1.18 1.14 0.96 0.80 0.70 0.63 0.56 0.53 0.59 0.66 0.68 0.68 0.70 0.69 0.60 0.51 0.45 0.41 0.39 0.36 0.35 0.34 0.33 0.30 0.28 0.29 0.32", "r²SCAN, half a hole": "0.00 0.00 0.00 0.00 0.00 0.01 0.02 0.06 0.12 0.22 0.41 0.60 0.75 0.90 1.08 1.19 1.04 0.92 0.97 0.87 0.71 0.67 0.71 0.76 0.77 0.81 0.88 0.87 0.78 0.67 0.60 0.57 0.51 0.44 0.42 0.41 0.37 0.34 0.33 0.35 0.38", "LAK, whole hole": "0.00 0.00 0.00 0.00 0.00 0.00 0.01 0.04 0.11 0.23 0.48 0.79 0.92 1.03 1.13 1.06 0.89 0.76 0.67 0.60 0.52 0.50 0.57 0.64 0.66 0.66 0.68 0.64 0.56 0.50 0.45 0.41 0.39 0.36 0.33 0.32 0.31 0.29 0.28 0.28 0.31"}, "peaks_in_eV_(and_Mb)": {"r²SCAN, whole hole": "535.1 (1.19), 541.2 (0.71)", "r²SCAN, half a hole": "535.5 (1.19), 537.0 (0.97), 541.2 (0.89)", "LAK, whole hole": "535.0 (1.14), 540.9 (0.68)"}, "edge_eV": {"r²SCAN, whole hole": 532.66, "r²SCAN, half a hole": 532.6, "LAK, whole hole": 532.55}, "mean_energy_eV": {"r²SCAN, whole hole": 538.81, "r²SCAN, half a hole": 539.18, "LAK, whole hole": 538.75}}, "absorption_with_the_defect": {"cross-section_in_Mb_at_every_0.5_eV_from_528_eV": {"r²SCAN, whole hole": "0.00 0.00 0.00 0.00 0.00 0.00 0.00 0.01 0.06 0.18 0.41 0.86 1.24 1.08 0.97 1.08 1.08 1.00 0.84 0.63 0.50 0.46 0.52 0.61 0.61 0.52 0.49 0.47 0.42 0.40 0.39 0.41 0.44 0.43 0.41 0.42 0.43 0.43 0.38 0.33 0.31", "r²SCAN, half a hole": "0.00 0.00 0.00 0.00 0.00 0.00 0.01 0.03 0.08 0.20 0.42 0.77 0.93 0.91 1.02 1.14 1.16 1.14 1.10 0.97 0.73 0.62 0.68 0.76 0.72 0.65 0.60 0.57 0.54 0.50 0.49 0.52 0.53 0.50 0.49 0.51 0.52 0.47 0.39 0.36 0.37", "LAK, whole hole": "0.00 0.00 0.00 0.00 0.00 0.00 0.00 0.02 0.08 0.21 0.48 0.95 1.19 0.96 0.93 1.02 1.01 0.94 0.80 0.61 0.49 0.44 0.49 0.60 0.60 0.52 0.49 0.45 0.41 0.39 0.38 0.40 0.43 0.41 0.40 0.41 0.42 0.41 0.37 0.32 0.31"}, "peaks_in_eV_(and_Mb)": {"r²SCAN, whole hole": "534.0 (1.24), 535.7 (1.09), 539.7 (0.63), 544.1 (0.45)", "r²SCAN, half a hole": "535.9 (1.16), 539.6 (0.77), 543.8 (0.53)", "LAK, whole hole": "533.9 (1.19), 535.7 (1.03), 539.7 (0.62), 544.1 (0.43)"}, "edge_eV": {"r²SCAN, whole hole": 532.69, "r²SCAN, half a hole": 532.64, "LAK, whole hole": 532.59}, "mean_energy_eV": {"r²SCAN, whole hole": 538.82, "r²SCAN, half a hole": 539.11, "LAK, whole hole": 538.78}}, "change_from_the_perfect_film_eV": {"edge": {"r²SCAN, whole hole": 0.03, "r²SCAN, half a hole": 0.04, "LAK, whole hole": 0.04}, "mean energy": {"r²SCAN, whole hole": 0.02, "r²SCAN, half a hole": -0.07, "LAK, whole hole": 0.03}}, "run_times": ["r²SCAN ground state, with core levels and field gradients, in VASP, 2 runs (167 to 168 atoms): 859 to 1,881 s each on 16 vCPUs (Intel Xeon).", "r²SCAN single point with a core hole, and its absorption at that density, in VASP, 2 runs (167 to 168 atoms): 1,993 to 2,014 s each on 16 vCPUs (AMD EPYC, Intel Xeon).", "r²SCAN single point with half a core hole, and its absorption at that density, in VASP, 2 runs (167 to 168 atoms): 2,488 to 3,157 s each on 16 vCPUs (AMD EPYC, Intel Xeon).", "LAK single point with a core hole, and its absorption at that density, in VASP, 2 runs (167 to 168 atoms): 2,193 to 2,343 s each on 16 vCPUs (AMD EPYC, Intel Xeon).", "LAK ground state, with core levels and field gradients, in VASP, 2 runs (167 to 168 atoms): 734 to 911 s each on 16 vCPUs (AMD EPYC, Intel Xeon)."]}